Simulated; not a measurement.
{"formula": "Sc3Hf5As8", "space_group": "R-3m", "property": "plasma frequency and Fermi velocity", "method": {"name": "r²SCAN", "program": "The DFT code and BoltzTraP2 26.3.1", "known_error": "In our tests on 28 metals, its plasma frequencies missed the measured ones by 13% in the median and were mostly too high, most of all in the magnets Fe and FeSn, at 1.7 and 2.6 times the measured."}, "notes": ["BoltzTraP2 interpolated the bands from 10425 irreducible k-points. The sums over the Fermi surface are at 300 K, without spin–orbit coupling. The plasma frequency is Drude's, unscreened. All electrons are taken to have one mean free path λ, which isn't calculated. Correlations that make electrons heavier are left out."], "structure": {"cell": {"a": 7.657, "c": 18.813}, "sites": [["Sc", "9d", 0.5, 0, 0.5], ["Hf", "3a", 0, 0, 0], ["Hf", "3b", 0, 0, 0.5], ["Hf", "9e", 0.5, 0, 0], ["As", "6c", 0, 0, 0.2505], ["As", "18h", 0.1664, 0.8336, 0.5836]], "relaxed_in": "r²SCAN", "starting_structure": "a calculated one from the Alexandria database"}, "values": {"plasma_frequency_eV": 4.74, "rms_fermi_velocity_1e5_m_per_s": 6.58, "resistivity_times_mean_free_path_1e-16_ohm_m2": 15.3, "lowest_plasma_frequency_eV": 4.57, "highest_plasma_frequency_eV": 4.82, "resistivity_times_mean_free_path_along_best_axis_1e-16_ohm_m2": 14.9, "resistivity_times_mean_free_path_along_worst_axis_1e-16_ohm_m2": 16.4}, "ground_state": {"method": "r²SCAN", "program": "dft", "energy_above_hull_meV_per_atom": 27, "magnetic_order": "none"}, "notes_on_the_results": {"notes": ["The plasma frequency is 4.82 eV in the ab plane and 4.57 along c, with a root mean square of 4.74. On their own k-mesh, these sums have 0.39 states per eV and atom at the Fermi level.", "The resistivity times λ is 14.9 × 10⁻¹⁶ Ω m² in the ab plane and 16.4 along c, with a harmonic mean of 15.3."]}, "run_times": {"this_property": ["r²SCAN single point with band energies, 22 runs (16 atoms, 5×5×5 k-mesh): from 8 s (bands at 32 k-points) to 3.0 min (bands at 1,303 k-points) on 16 vCPUs, summing to 31 min.", "BoltzTraP2, band interpolation and Boltzmann transport, 5 runs (16 atoms, 8 bands): from 6 s (32 irreducible k-points) to 16 s (1,313 irreducible k-points) on 4 vCPUs (AMD EPYC), summing to 42 s.", "BoltzTraP2, band interpolation and Boltzmann transport, 2 runs (16 atoms, 8 bands): 68 s (3,588 irreducible k-points) and 9.2 min (10,425 irreducible k-points) on 32 vCPUs (AMD EPYC).", "Together these used 14 vCPU-hours."]}}